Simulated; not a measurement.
{"formula": "CoGa2O4", "space_group": "Imma", "property": "relaxed structure and ground state", "method": {"name": "HSEsol", "program": "dft", "in_general": "The crystal is relaxed with density functional theory in a plane-wave PAW code, using HSEsol, a hybrid of PBEsol with a quarter of exact exchange at short range, with spin. DFT starts from a learned potential's guess (PET-MAD or PET-OMat) where that lies near the starting structure, and from the starting structure too where the guess goes far. A few collinear magnetic orders are tried wherever a moment survives, and the relaxation keeps the starting symmetry unless such an order lowers it. All this is at 0 K, for perfectly ordered crystals, without zero-point energy, spin–orbit coupling, a Hubbard U or long-range dispersion forces. Here r²SCAN relaxes each crystal first and searches its magnetic orders. HSEsol then relaxes it again on a coarser k-mesh, and its energy is corrected to the usual mesh by the change that r²SCAN shows between the two. In HSE06, where we tested it, that leaves an error of about 2 meV per atom in an insulator, and up to 20 in a metal. Where both functionals give a crystal no moments and a gap of over 0.15 eV, and r²SCAN shows that the coarser mesh displaces its structure, that is corrected in the same way.", "caveats": ["The hcp Co that was compared keeps the crystal's symmetry. In our tests in HSE06, a state of its d orbitals with lower symmetry lay up to 0.11 eV per atom below that, though still above fcc Co.", "HSEsol keeps HSE06's screening length, which HSE06's authors chose partly by its agreement with 13 solids' measured band gaps, and this crystal may have been among them.", "The real crystal is a cubic spinel with somewhat over half its Co on octahedral sites, mixed with Ga, and the rest on tetrahedral ones. This is an ordered model with all of it on octahedral sites, in Imma, whose a and b axes lie at 45° to the cube's."]}, "notes": ["The hcp Co that was compared keeps the crystal's symmetry. In our tests in HSE06, a state of its d orbitals with lower symmetry lay up to 0.11 eV per atom below that, though still above fcc Co."], "values": {"volume_Å3_per_atom": 9.97, "density_g_per_cm3": 6.24, "formation_energy_eV_per_atom": -1.912, "band_gap_eV": 2.59, "least_direct_gap_eV": 2.59, "magnetic_order": "antiferromagnetic", "net_spin_moment_μB_per_formula_unit": 0.0, "largest_atomic_spin_moment_μB": 2.58}, "structure": {"cell": {"a": 5.737, "b": 5.876, "c": 8.282}, "sites": [["Co", "4c", 0.25, 0.25, 0.25], ["Ga", "4a", 0, 0, 0], ["Ga", "4e", 0, 0.25, 0.6343], ["O", "8h", 0, 0.0051, 0.2352], ["O", "8i", 0.2349, 0.25, 0.9982]], "relaxed_in": "HSEsol", "starting_structure": "a calculated one from the Alexandria database", "before_relaxation": {"space_group": "Imma", "cell": {"a": 5.86, "b": 6.003, "c": 8.452}, "sites": [["Co", "4c", 0.25, 0.25, 0.25], ["Ga", "4a", 0, 0, 0], ["Ga", "4e", 0, 0.25, 0.6348], ["O", "8h", 0, 0.0065, 0.2361], ["O", "8i", 0.2352, 0.25, 0.9984]]}}, "notes_on_the_results": {"notes": ["Relaxed CoGa₂O₄: space group Imma, 14 atoms in the primitive cell, 9.97 Å³ per atom, 6.24 g/cm³", "Neighbours: Co has 6 O (4 at 2.04 and 2 at 2.09 Å) [CoO₆ octahedron, angles 85 to 95°]. Ga1 has 6 O (2 at 1.95 and 4 at 1.99 Å) [GaO₆ octahedron, angles 85 to 95°]. Ga2 has 4 O (2 at 1.85 and 2 at 1.88 Å) [GaO₄ tetrahedron]. O1 has 2 Ga at 1.85 and 1.95 Å and 2 Co at 2.04 Å. O2 has 3 Ga (1 at 1.88 and 2 at 1.99 Å) and 1 Co at 2.09 Å. The shortest Co–Co distance is 2.87 Å, Co–Ga 2.92 Å and Ga–Ga 2.94 Å.", "Formation energy: −1.912 eV per atom, from ferromagnetic fcc Co (space group Fm-3m; HSEsol puts this form 172 meV per atom lower than hcp Co), α-Ga (space group Cmce) and O₂ molecules.", "Magnetism: antiferromagnetic, with no net moment. Spins are opposed in all of the Co–Co pairs at 2.87 Å. The spins form alternating (100) layers, 2.9 Å apart. The moments within atomic spheres, whose radii are about 0.4 of each atom's shortest bond and so grow with it, are Co ±2.58, O2 ±0.03 μB. r²SCAN searched the magnetic orders from nine collinear starts, and its best with opposed spins was then relaxed in HSEsol, as were parallel spins. In HSEsol it lies 7.8 meV per Co below them. The hybrid's coarser k-mesh shifts r²SCAN's own difference between the two by 238 meV per Co, and may shift the hybrid's by much of that. So that difference isn't given as the energy between orders.", "r²SCAN had relaxed the crystal to 10.21 Å³ per atom.", "Band gap (HSEsol): 2.59 eV, direct. That is in the zone of the magnetic cell, which is twice as large as the crystal's primitive cell and folds its bands. On this structure r²SCAN's gap is 0.97 eV, and direct."]}, "run_times": {"this_calculation": ["The learned potential PET-OMat, first guess at the structure, which DFT may not use (14 atoms): 7 s on 4 vCPUs (AMD EPYC).", "r²SCAN single point, 7 runs: from 4 s (14 atoms, 5×5×5 k-mesh, light settings) to 39 s (28 atoms, 32 k-points, spin-polarised) on 4 vCPUs (AMD EPYC), summing to 2.4 min.", "r²SCAN single point, 11 runs (spin-polarised): from 14 s (28 atoms, 64 k-points, light settings) to 1.7 min (28 atoms, 300 k-points) on 16 vCPUs, summing to 5.3 min.", "r²SCAN relaxation, 2 runs (300 k-points, spin-polarised, 6 steps): 99 s (14 atoms) and 4.5 min (28 atoms) on 16 vCPUs.", "HSEsol single point, 4 runs (spin-polarised): from 1.9 min (14 atoms, 4×4×4 k-mesh) to 12 min (28 atoms, 32 k-points) on 16 vCPUs, summing to 26 min.", "PBEsol+U single point, 4 runs (spin-polarised): from 3 s (14 atoms, 16 k-points) to 16 s (28 atoms, 8 k-points) on 4 vCPUs (AMD EPYC), summing to 33 s.", "PBEsol+U search for the lowest filling of the orbitals, 2 runs (spin-polarised, light settings): 26 s (14 atoms, 16 k-points) and 48 s (28 atoms, 8 k-points) on 4 vCPUs (AMD EPYC).", "HSEsol relaxation, 2 runs (spin-polarised, 5 steps): 4.8 min (14 atoms, 4×4×4 k-mesh) and 16 min (28 atoms, 32 k-points) on 16 vCPUs (AMD EPYC).", "r²SCAN single point with band energies, 2 runs (28 atoms, 150 k-points, spin-polarised): 72 s (bands at 4 k-points) and 1.7 min (bands at 107 k-points) on 16 vCPUs (Intel Xeon).", "HSEsol single point with band energies (28 atoms, 24 k-points, bands at 2 k-points, spin-polarised): 5.0 min on 16 vCPUs (AMD EPYC).", "Together these used 18 vCPU-hours."]}}